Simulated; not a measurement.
{"formula": "ThNI", "space_group": "P4/nmm", "property": "point defect", "of": {"defect": "interstitial Th"}, "method": {"name": "HSE06 supercell at one k-point, with the atoms held where r²SCAN+rVV10 left them after a search in PBEsol, and corrected for its size", "program": "VASP 6.6.1, with our DFT code for the band gap and the permittivities, and pydefect 0.10.1 for the correction", "known_error": "This sort of defect wasn't checked systematically, but donors' levels deeper than 0.1 eV were 0.3 eV from measured ones on average, and anion vacancies' 0.5 eV."}, "notes": ["Charges from +4 to −2 were calculated, in a supercell of 48 atoms whose images lie 11.6 Å apart. There, at one k-point, VASP relaxed 19 defect structures with PBEsol, and then, with r²SCAN+rVV10, the best at each charge that the defect held. A relaxation stops, often at its first step in the second functional, once it is predicted to gain under 4 meV more in the first or 8 meV in the second, and that gain is counted. One that runs out of steps may have up to 50 meV left. The size correction (after Kumagai and Oba) uses a static permittivity of 7 to 22 by axis.", "Each charge's spin was chosen in PBEsol, at a k-point that splits degenerate levels, so a higher one may be the true one. Only a few of its possible places were calculated, so a lower one may have been missed. Only the nearest neighbours are listed, so longer bonds may be left out.", "The remaining notes are on the crystal's structure and ground state.", "The gap in r²SCAN+rVV10 is typically 20 to 30% too narrow, by our tests.", "With spin–orbit coupling a gap in r²SCAN+rVV10 is usually too narrow, so it needn't be nearer the real one than the gap without."], "caution": "Some of these results are doubtful; see the notes after them.", "values": {"host_band_gap_eV": 3.71, "stable_charges": null, "transition_levels": [{"charges": "+4/+3", "above_valence_band_eV": 0.97, "below_conduction_band_eV": 2.75}, {"charges": "+3/+1", "above_valence_band_eV": 2.03, "below_conduction_band_eV": 1.68}, {"charges": "+1/0", "above_valence_band_eV": null, "below_conduction_band_eV": null}, {"charges": "0/-1", "above_valence_band_eV": null, "below_conduction_band_eV": null}]}, "structure": {"origin_choice": 2, "cell": {"a": 4.108, "c": 9.267}, "sites": [["Th", "2c", 0.25, 0.25, 0.1227], ["N", "2a", 0.75, 0.25, 0], ["I", "2c", 0.25, 0.25, 0.6643]], "relaxed_in": "r²SCAN+rVV10", "starting_structure": "a calculated one from the Materials Project"}, "ground_state": {"method": "r²SCAN+rVV10", "program": "our DFT code", "energy_above_hull_meV_per_atom": 0, "magnetic_order": "none"}, "notes_on_the_results": {"notes": ["VASP then ran HSE06 on six of the defect's structures and on the perfect cell, with the atoms held. Those are the states that were stable in r²SCAN or might become so, and the hybrid hasn't tested any other charge. The valence-band top is the perfect cell's highest level, moved by r²SCAN's step from its k-point to the true top, and the gap of 3.7 eV is HSE06's by our DFT code. These values leave out spin–orbit coupling, which narrows the ground state's gap by 0.24 eV.", "The study in r²SCAN has these doubts. The closed shell at a charge of 0 came out unstable beside a stable open one, from whose structure it wasn't started. So a lower form or spin of it may have been missed, and its energy and levels aren't settled. The hybrid ran only on its structures, so a level beside a charge of 0 isn't settled here either.", "As the Fermi level rises through the gap, the defect's charge seems to go from +4 to +3, then +1, then 0, then −1. (+4/+3) lies 0.97 eV above the valence-band top and 2.75 eV below the conduction-band bottom. (+3/+1) lies 2.03 eV above the valence-band top and 1.68 eV below the conduction-band bottom. It takes more than one electron at once, but there the charge +2 lies 0.03 eV higher, so near that a negative U isn't shown. (+1/0) isn't settled, and came out 2.92 eV above the valence-band top and 0.79 eV below the conduction-band bottom. (0/−1) isn't settled, and came out 2.97 eV above the valence-band top and 0.74 eV below the conduction-band bottom.", "Counting from the valence-band top, the study from r²SCAN+rVV10's energies, in the same gap, has (+4/+3) at 1.00 eV; (+3/+2) at 1.84 eV; (+2/+1) at 2.18 eV; (+1/−1) at 2.84 eV. Not all of that study's levels are settled.", "At a charge of +4, it has 6 I at 2.84 to 3.27 Å and 1 Th at 3.40 Å. At a charge of +3, with one unpaired electron and 67% of the atoms' spin on one Th, it has 6 I at 2.85 to 3.35 Å and 1 Th at 3.45 Å. At a charge of +1, with one unpaired electron and 61% of the atoms' spin on one Th, it has 5 I at 2.86 to 3.39 Å, and one I atom has moved 1.4 Å away from it. At a charge of 0, it has 5 I at 2.89 to 3.37 Å, and one I atom has moved 1.5 Å away from it. At a charge of −1, with one unpaired electron and 57% of the atoms' spin on two Th, it has 4 I at 2.92 to 3.37 Å and 1 Th at 3.45 Å, and one I atom has moved 1.6 Å away from it.", "Where Th has a partly filled d or f shell, its levels are less sure, since its structures and spins are r²SCAN's, and a hybrid too can misplace such a shell. Much of the conduction-band bottom lies on Th, whose 5f levels r²SCAN+rVV10 misplaces, so the defect's levels are less sure than usual.", "HSE06 often makes so wide a gap too narrow, by a few tenths of an eV or, in the widest, by over 2 eV, so levels may lie further from one edge or both than is given, and one just inside the true gap may be missed."]}, "run_times": {"this_property": ["Our DFT code, r²SCAN single point, 2 runs (6 atoms): 3 s (64 k-points) and 8 s (256 k-points) on 4 vCPUs (Intel Xeon).", "Our DFT code, r²SCAN single point with band energies, 3 runs (6 atoms): from 4 s (64 k-points, bands at 10 k-points) to 9 s (64 k-points, bands at 55 k-points) on 4 vCPUs (Intel Xeon), summing to 18 s.", "Our DFT code, HSE06 single point with band energies (6 atoms, 36 k-points, bands at 2 k-points): 18 s on 16 vCPUs (Intel Xeon).", "Our DFT code, r²SCAN DFPT Γ-point phonons, permittivity and Born charges with their ground state (6 atoms, 64 k-points, 64-point k-mesh for the field's response in a reduced basis): 2.0 min on 4 vCPUs (Intel Xeon).", "pydefect, finite-size charge corrections, 27 runs: 2 to 3 s each on 4 vCPUs, summing to 63 s.", "Its runs, timed or not, include those on the perfect crystal, and the semilocal search for the defect's structures."]}}